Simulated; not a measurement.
{"formula": "HgZnS2", "space_group": "Pna2_1", "property": "band gap under pressure", "method": {"name": "r²SCAN, from cells of slightly less and more volume with the shape and atoms relaxed, at 0 K", "program": "dft", "known_error": "In our tests of r²SCAN on nine mostly stiff crystals without moments, the gap's dE/d ln V was on average 1.0 eV from the measured one and its dE/dP 7 meV per GPa, though a soft crystal's error per GPa can be many times that."}, "notes": ["The slopes leave out spin–orbit coupling, which can change them."], "caution": "The crystal's structure or ground state is in some doubt; see the notes after the results.", "structure": {"cell": {"a": 6.876, "b": 8.001, "c": 6.549}, "sites": [["Hg", "4a", 0.0878, 0.1244, 0], ["Zn", "4a", 0.0781, 0.6258, 0.0032], ["S", "4a", 0.0664, 0.6099, 0.6467], ["S", "4a", 0.0975, 0.1397, 0.6096]], "relaxed_in": "r²SCAN", "starting_structure": "a calculated one from the Alexandria database"}, "values": {"gap_slope_with_pressure_meV_per_GPa": 36.9, "gap_slope_with_log_volume_eV": -2.49, "least_direct_gap_slope_with_log_volume_eV": -2.49, "hydrostatic_bulk_modulus_GPa": 67.7}, "ground_state": {"method": "r²SCAN", "program": "dft", "energy_above_hull_meV_per_atom": 22, "band_gap_eV": 1.07, "band_gap_with_spin_orbit_eV": 1.06, "magnetic_order": "none"}, "notes_on_the_results": {"notes": ["With 2% less and more volume (steps of 0.02 in ln V), and the shape and atoms relaxed, the pressure changes by +1.42 and −1.29 GPa, which is a bulk modulus of 67.7 GPa. Each 1% of volume changes a by 0.36%, b by 0.34% and c by 0.29%.", "The r²SCAN gap changes by +50 meV when squeezed and by −50 meV when stretched, so dE/d ln V is −2.49 eV and dE/dP is 36.9 meV per GPa.", "The gap stays direct, so the least direct gap has nearly the same slope.", "The remaining notes are on the crystal's structure and ground state.", "Without spin–orbit coupling, a narrow gap in r²SCAN of a compound of Sb, Te, Hg or Tl can be too wide as well as too narrow."]}, "run_times": {"this_property": ["r²SCAN relaxation in a fixed cell, 6 runs (16 atoms, 120 k-points): from 14 s (1 step) to 28 s (5 steps) on 16 vCPUs (AMD EPYC), summing to 2.0 min.", "r²SCAN single point with band energies, 3 runs (16 atoms, 36 k-points, bands at 46 k-points): 8 to 14 s each on 16 vCPUs (AMD EPYC), summing to 33 s.", "Together these used 41 vCPU-minutes."]}}